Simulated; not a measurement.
{"formula": "GeVSe4", "space_group": "P2/m", "property": "altermagnetism and spin splitting", "method": {"name": "r²SCAN+rVV10", "program": "dft", "known_error": "Its classing of a given order agreed with a second analysis for all 137 antiferromagnets in our tests, so it is as sure as the calculated order and structure."}, "notes": ["The remaining notes are on the crystal's structure and ground state.", "Without a U, r²SCAN+rVV10 can turn an insulating sulfide or selenide with moments into a metal, as r²SCAN did GaV₄S₈ in our tests, though most such metals had no gap in HSE06 either.", "r²SCAN+rVV10 can give a metal moments that are too large, or that the real one lacks, and can choose the wrong order."], "structure": {"cell": {"a": 6.382, "b": 3.404, "c": 6.493, "beta": 109.28}, "sites": [["Ge", "1a", 0, 0, 0], ["V", "1e", 0.5, 0.5, 0], ["Se", "2m", 0.2511, 0, 0.7576], ["Se", "2n", 0.2631, 0.5, 0.2434]], "relaxed_in": "r²SCAN+rVV10", "starting_structure": "a calculated one from the Alexandria database"}, "values": {"is_altermagnet": false, "largest_spin_moment_within_a_sphere_μB": 1.31}, "ground_state": {"method": "r²SCAN+rVV10", "program": "dft", "energy_above_hull_meV_per_atom": 96, "magnetic_order": "antiferromagnetic"}, "notes_on_the_results": {"notes": ["In the calculated order, spins are parallel out to 3.40 Å, and opposed in all of the V–V pairs at 6.38 Å and in none at 6.49 Å. The real crystal's pattern can be another.", "It isn't an altermagnet, since a translation takes one spin's atoms to the other's, which makes the two spins' bands the same at every k-point. None of the orders that were searched is one."]}}